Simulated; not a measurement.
{"formula": "NiRh2Sn4", "space_group": "C2/m", "property": "optical response and colour of a metal", "method": {"name": "r²SCAN", "program": "dft", "known_error": "In our tests on 21 metals, its reflectance near 633 nm missed the measured one by 4 percentage points in the median, but by 19 to 28 in copper, TiN and AuAl₂, and in an earlier test by 38 in VN."}, "notes": ["The spectrum is that of independent particles, without local fields or spin–orbit coupling. The free electrons' damping isn't calculated, but taken as 0.1 eV. The transitions between bands are smeared by 0.1 eV, and their lifetimes, which would smooth peaks and dips, are left out.", "A reflectance is a flat surface's at normal incidence, and the colour is that of its mirror reflection in daylight. They and ε are means over polarisations. The film is free-standing and has that mean ε, and the sunlight is AM1.5G. The sphere is far smaller than the wavelength, and a value for a range is a mean over photon energy. The dip is the lowest clear local minimum from 390 to 750 nm, and its place is only rough.", "The lowest plasmon is taken as the first energy at which ε₁ rises through zero with an ε₂ under 2, or under 5 if that zero is sharp. The strongest peak of energy loss can lie far higher. Over 8 eV ε₁ often grazes zero, so the plasmon can be many eV wide, and another zero could have counted. Its energy hasn't been tested against measurement."], "values": {"unscreened_plasma_energy_of_free_electrons_eV": 4.23, "least_unscreened_plasma_energy_over_polarisations_eV": 3.26, "polarisation_of_plasmon_and_onset": "in the direction in which the crystal conducts best", "lowest_plasmon_eV": 15.52, "interband_onset_eV": null, "reflectance_percent": {"450 nm": 49, "550 nm": 52, "633 nm": 56, "650 nm": 56}, "permittivity_at_633_nm": {"ε1": -0.55, "ε2": 19}, "dip_in_reflectance": {"wavelength_nm": 400, "reflectance_percent": 49}, "interband_ε2": {"0.5 eV": 47, "0.75 eV": 45, "1 eV": 39, "1.25 eV": 37, "1.5 eV": 25, "2 eV": 19, "3 eV": 16, "5 eV": 8.9}, "plasmonic_quality_−ε1/ε2_at_633_nm": 0.03, "colour_CIELAB": {"L*": 78, "a*": 1, "b*": 4, "C*": 4}, "sunlight_absorbed_by_an_opaque_piece_percent": 41, "daylight_through_a_10_nm_film_percent": 25, "width_of_hyperbolic_range_eV": 0.0, "absorption_of_a_small_sphere_in_water_um2_per_um3": {"400 to 700 nm": 15, "700 to 1350 nm": 4.6}, "mean_interband_ε2_from_800_to_2500_nm": 38}, "structure": {"cell": {"a": 13.196, "b": 3.591, "c": 6.486, "beta": 117.8}, "sites": [["Ni", "2a", 0, 0, 0], ["Rh", "4i", 0.2469, 0, 0.2927], ["Sn", "4i", 0.0982, 0, 0.4561], ["Sn", "4i", 0.3642, 0, 0.0422]], "relaxed_in": "r²SCAN", "starting_structure": "a calculated one from the Alexandria database"}, "ground_state": {"method": "r²SCAN", "program": "dft", "energy_above_hull_meV_per_atom": 93, "magnetic_order": "none"}, "notes_on_the_results": {"notes": ["The free electrons' plasma energy is 4.23 eV (4.7 along b, 4.6 at 4° from c and 3.3 nearly perpendicular to the bc plane). The plasmon is given for light polarised in the direction in which the crystal conducts best. That polarisation's ε₁ first rises through zero at 2.66 eV, but with an ε₂ of 12 that is too damped to count as a plasmon. The lowest zero that is sharp, or has little loss, is the plasmon at 15.52 eV.", "For light polarised in the direction in which the crystal conducts best, the ε₂ of the transitions between bands is already over 1 at 0.3 eV, the lowest energy that is looked at, so no onset is given. A clear window, in which it stays under 1 just above the plasmon, is looked for only where the plasmon lies under 5 eV.", "At 633 nm, by axis, ε is −8.7 + 18i along b, −3.0 + 19i nearly perpendicular to the ab plane and 10 + 21i at 8° from a. Depending on the polarisation, the reflectance runs from 50 to 63%, a contrast of 13 points.", "The absorption of a small sphere of it in water has no strong, clear peak between 0.5 and 5 eV, but rises to 61 μm² per μm³ by 5 eV. The sphere's plasmon needs ε₁ near −3.5 and a small ε₂.", "From 0.53 eV to 2.66 eV, ε₁ is negative for one polarisation and positive for another, and that is the widest of several such stretches. But to count as hyperbolic it has to be larger in size than ε₂ in both, and no such range is 0.05 eV wide. Within that stretch it comes nearest at 1.92 eV, where ε is −9.1 + 18i along b and 10 + 21i at 10° from a."]}, "run_times": {"this_property": ["r²SCAN single point with independent-particle optics (7 atoms, 480 k-points, 240-point k-mesh for the optics, 111 bands, k·p interpolation between the k-points): 2.4 min on 4 vCPUs (Intel Xeon)."]}}